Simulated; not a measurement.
{"material": "Hf0.5Zr0.5O2 with Ce on 6.25% of the cation sites, stress-free", "series": ["Hf0.5Zr0.5O2 with 2 X on cation sites, in a cell of 32 formula units, stress-free: the element X changes", "Hf0.5Zr0.5O2 with n Ce on cation sites, in a cell of 32 formula units, stress-free: the number n changes", "Fluorite oxides with 2 Ce on cation sites, in a cell of 32 formula units, stress-free: the host changes"], "method": "Plane-wave PAW DFT in our DFT code, with static nuclei, in a neutral periodic cell of 32 formula units, Hf15Zr15Ce2O64. Structures were searched with the learned potential PET-MAD, which also proposed the steps, and relaxed on r²SCAN+rVV10's forces at the k-point (¼, ¼, ¼). Values in r²SCAN, PBEsol and LDA are each relaxed again in that functional, on its own lattice, and HSE06's are single points on the r²SCAN+rVV10 structures. Energies, gaps and charges are taken on four k-points that include Γ, after a search for lower electronic states, which also tries spin in the main method, and in the others if the gap is narrow. A gap is between the last filled and the first empty level there, a defect's included. The smooth cutoff is centred at 570 eV, or 510 eV in HSE06. The cell's edges are free and its angles held. The polar phase's long axis is a, its polar and spacer layers alternate along b, and its polar axis is c. Space groups are those of the pure oxides. The starting state was tested for a plateau by relaxing its atoms further, towards 0.001 eV/Å, and then its cell if they moved, and any fall of over 0.5 meV per formula unit was kept. The reversed states and any minimum on a route weren't tested so. The cations are in one fixed quasi-random arrangement. Coordinations are Hoppe's effective ones, with their weighted bond lengths. The dopants' and vacancies' sites aren't searched again in the reversed state, so it can differ in energy. Uniform reversal is a climbing elastic band on which the rows of anions along c are held in step, as is the ions' net shift along a and b. The atoms are otherwise free. A barrier is its top over the starting state. That top wasn't tested for a second unstable direction, so a lower way may lie beside it. The polarisation is half the charge that a reversal moves along c, by Berry phases. Those phases, and the images' and the reversed state's energies, are at (¼, ¼, ¼). The steepest slope is the field along c at which the band's own path would run downhill throughout. Nothing is relaxed in a field, so it only estimates the intrinsic coercive field. Real films switch by nuclei and moving walls, at lower fields. The free path holds no atoms, and its barrier depends on the cell's size. It was searched with PET-MAD, on which its way between the saddles rests. The other methods have only the saddle that is highest in the main one.", "known_errors": ["The checks against measurements give mean differences, for r²SCAN+rVV10 unless another method is named. Our marks were set beforehand. A value's is in brackets, and changes between compositions or stresses have to be within 50% of their size, with 80% going the right way.", "The polarisation by the tetragonal route, against spontaneous ones inferred from Y-doped HfO2 films: 12% off on 3 values (mark 20%). This met our marks.", "That polarisation, against √3 times the remanent one of (111) HfO2 films with Ce, Y or Zr: 2.1 times as large on 5 values (mark 20%); the changes are 46% off; 2 of 2 go the right way. This missed our marks. A remanent value counts only the part of a film that is polar and switches.", "The steepest slope of a uniform reversal's energy against its polarisation, on the route where it's least, against the coercive fields along c of (111) HfO2 films with Ce, Y or Zr: 7.7 times as large on 5 values (mark 50%). This missed our marks. Films switch by nuclei and moving walls.", "Barriers have no measured values. Other dopants weren't checked, nor the effects of vacancies or strain.", "VASP's r²SCAN+rVV10 differs by 4% on 22 barriers (of 74 meV per formula unit on average).", "In undoped crystals, on 24 barriers (of 106 meV per formula unit on average), the differences from the RPA are 5% for r²SCAN+rVV10, 7% for r²SCAN, 5% for PBEsol, 9% for LDA and 12% for HSE06.", "The free path is searched twice, the second time harder, and the lower sound one is kept. ", "Our DFT code warns that the Berry phases' mesh is coarse, but 2×2×4 k-points changed 15 polarisations by 0.3% at most.", "Another quasi-random arrangement of the dopants changed 48 uniform barriers by 11% on average, and 37 meV per formula unit at most."], "starting_state": {"r²SCAN+rVV10": {"a_b_c_A": [5.27, 5.067, 5.091], "volume_per_cation_site_A3": 33.99, "by_element": {"Ce": {"coordination": 6.7, "bond_A": 2.263, "bader_charge_e": 2.41}, "Hf": {"coordination": 6.8, "bond_A": 2.136, "bader_charge_e": 2.73}, "Zr": {"coordination": 6.7, "bond_A": 2.147, "bader_charge_e": 2.69}, "O": {"coordination": 3.4, "bond_A": 2.145, "bader_charge_e": -1.35}}, "mean_anion_shifts_from_fluorite_A": {"tetragonal_along_a": 0.351, "polar_along_c": 0.28, "antipolar_along_c": 0.279}}, "gap_eV": {"r²SCAN+rVV10": 2.38, "HSE06": 4.0}}, "uniform_reversal": {"by the tetragonal structure": {"motion": "The threefold oxygens go back through their fluorite sites, and the same layers end polar.", "barrier_meV_per_formula_unit": {"r²SCAN+rVV10": 51.2, "r²SCAN": 50.9, "PBEsol": 47.3, "LDA": 43.8, "HSE06": 48.9}, "polarisation_uC_per_cm2": {"r²SCAN+rVV10": 51.6, "r²SCAN": 49.5, "PBEsol": 51.8, "LDA": 53.8}, "steepest_slope_as_a_field_there_and_back_MV_per_cm": {"r²SCAN+rVV10": [12.4, 12.1], "r²SCAN": [11.8], "PBEsol": [11.7, 11.4], "LDA": [11.8, 11.4]}, "reversed_state's_energy_meV_per_formula_unit": {"r²SCAN+rVV10": 3.0, "r²SCAN": 3.0, "PBEsol": 2.8, "LDA": 2.9}, "r²SCAN+rVV10": {"tetragonal_minimum": "yes", "anions'_mean_travel_against_the_cations_A": 0.561, "effective_charge_of_an_anion_over_that_travel_e": -1.95, "images": {"charge_switched_uC_per_cm2": [0.0, 7.0, 13.8, 21.1, 30.8, 38.9, 51.7, 64.8, 73.0, 82.3, 89.4, 96.2, 103.2], "energy_meV_per_formula_unit": [0.0, 23.3, 41.0, 50.2, 47.0, 42.0, 47.5, 51.1, 42.5, 25.6, 9.8, 3.0], "largest_force_left_eV_per_A": 0.03}}, "top": {"r²SCAN+rVV10": {"a_b_c_A": [5.236, 5.091, 5.101], "volume_per_cation_site_A3": 33.99, "by_element": {"Ce": {"coordination": 7.3, "bond_A": 2.283, "bader_charge_e": 2.42}, "Hf": {"coordination": 6.3, "bond_A": 2.125, "bader_charge_e": 2.73}, "Zr": {"coordination": 6.4, "bond_A": 2.143, "bader_charge_e": 2.7}, "O": {"coordination": 3.2, "bond_A": 2.142, "bader_charge_e": -1.35}}, "mean_anion_shifts_from_fluorite_A": {"tetragonal_along_a": 0.289, "polar_along_c": -0.108, "antipolar_along_c": -0.075}}, "gap_eV": {"r²SCAN+rVV10": 2.62, "HSE06": 4.18}}}, "with the layers changing roles": {"motion": "The spacer layers turn polar as the polar ones turn into spacers. Halfway is the Pbcn structure, or the tetragonal one where the antipolar shift vanishes.", "barrier_meV_per_formula_unit": {"r²SCAN+rVV10": 90.9, "r²SCAN": 62.7, "PBEsol": 89.9, "HSE06": 47.0}, "HSE06_along_the_band": {"about": "The r²SCAN+rVV10 top is image 8, where the start is 0. HSE06 was run on each inner image whose r²SCAN+rVV10 energy over the start is positive and exceeds 80% of HSE06's at that top, and its highest counts as its top. Its own path wasn't relaxed.", "energy_by_image_meV_per_formula_unit": {"2": 30.8, "3": 46.7, "4": 40.7, "5": 29.6, "6": 21.7, "7": 29.6, "8": 41.2, "9": 47.0, "10": 30.2}}, "another_way": "In r²SCAN+rVV10 this band keeps an antipolar shift halfway, as the Pbcn structure does. A second band to the same state, begun by the tetragonal structure, has a barrier of 50.8 meV per formula unit. So this route's other values aren't for the lowest way to that state.", "polarisation_uC_per_cm2": {"r²SCAN+rVV10": 51.5, "r²SCAN": 49.4, "PBEsol": 51.7, "LDA": 53.8}, "steepest_slope_as_a_field_there_and_back_MV_per_cm": {"r²SCAN+rVV10": [15.7, 15.7], "r²SCAN": [12.8, 12.5], "PBEsol": [15.5, 15.4]}, "reversed_state's_energy_meV_per_formula_unit": {"r²SCAN+rVV10": -0.3, "r²SCAN": -0.3, "PBEsol": -0.3, "LDA": -0.3}, "no_field": "In LDA the band takes another way, or is too irregular for one.", "antipolar_shift_near_halfway_A": {"r²SCAN+rVV10": 0.37, "r²SCAN": 0.38, "PBEsol": 0.37, "LDA": 0.01}, "r²SCAN+rVV10": {"anions'_mean_travel_against_the_cations_A": 0.56, "effective_charge_of_an_anion_over_that_travel_e": -1.95, "images": {"charge_switched_uC_per_cm2": [0.0, 10.6, 22.0, 32.8, 43.8, 48.3, 51.4, 54.5, 59.3, 70.0, 81.1, 92.5, 103.0], "energy_meV_per_formula_unit": [0.0, 14.2, 50.1, 80.1, 90.7, 89.2, 88.2, 89.2, 91.1, 80.4, 49.3, 13.5, -0.3], "largest_force_left_eV_per_A": 0.04}}, "top": {"r²SCAN+rVV10": {"a_b_c_A": [5.569, 5.041, 5.171], "volume_per_cation_site_A3": 36.29, "by_element": {"Ce": {"coordination": 6.0, "bond_A": 2.243, "bader_charge_e": 2.43}, "Hf": {"coordination": 5.8, "bond_A": 2.085, "bader_charge_e": 2.73}, "Zr": {"coordination": 5.7, "bond_A": 2.097, "bader_charge_e": 2.7}, "O": {"coordination": 2.9, "bond_A": 2.097, "bader_charge_e": -1.35}}, "mean_anion_shifts_from_fluorite_A": {"tetragonal_along_a": 0.492, "polar_along_c": -0.048, "antipolar_along_c": 0.315}}, "gap_eV": {"r²SCAN+rVV10": 2.49, "HSE06": 4.16}}}, "across the cation planes": {"motion": "The threefold oxygens go on through a plane of cations, by the Pbcm structure. That moves charge the opposite way to the other two routes.", "barrier_meV_per_formula_unit": {"r²SCAN+rVV10": 145.6, "r²SCAN": 158.6, "PBEsol": 149.3, "LDA": 145.4, "HSE06": 177.7}, "polarisation_uC_per_cm2": {"r²SCAN+rVV10": 68.4, "r²SCAN": 69.9, "PBEsol": 68.6, "LDA": 68.5}, "steepest_slope_as_a_field_there_and_back_MV_per_cm": {"r²SCAN+rVV10": [15.1, 15.1], "r²SCAN": [16.0, 16.0], "PBEsol": [15.8, 15.8], "LDA": [16.5, 16.5]}, "reversed_state's_energy_meV_per_formula_unit": {"r²SCAN+rVV10": 0.0, "r²SCAN": 0.1, "PBEsol": 0.1, "LDA": 0.1}, "r²SCAN+rVV10": {"anions'_mean_travel_against_the_cations_A": 0.712, "effective_charge_of_an_anion_over_that_travel_e": -2.04, "images": {"charge_switched_uC_per_cm2": [0.0, 8.3, 19.1, 33.4, 50.1, 68.6, 86.8, 103.4, 117.7, 128.6, 136.9], "energy_meV_per_formula_unit": [0.0, 9.0, 37.5, 83.1, 127.1, 145.5, 127.3, 83.5, 37.7, 9.0, 0.0], "largest_force_left_eV_per_A": 0.03}}, "top": {"r²SCAN+rVV10": {"a_b_c_A": [5.297, 5.017, 4.993], "volume_per_cation_site_A3": 33.17, "by_element": {"Ce": {"coordination": 6.5, "bond_A": 2.267, "bader_charge_e": 2.4}, "Hf": {"coordination": 6.1, "bond_A": 2.114, "bader_charge_e": 2.72}, "Zr": {"coordination": 6.2, "bond_A": 2.131, "bader_charge_e": 2.67}, "O": {"coordination": 3.1, "bond_A": 2.116, "bader_charge_e": -1.34}}, "mean_anion_shifts_from_fluorite_A": {"tetragonal_along_a": 0.373, "polar_along_c": 0.624, "antipolar_along_c": 0.624}}, "gap_eV": {"r²SCAN+rVV10": 2.41, "HSE06": 3.99}}}}, "easiest_uniform_route": {"r²SCAN+rVV10": "with the layers changing roles or by the tetragonal structure (within 2 meV)", "note": "r²SCAN+rVV10 counts the second band with the layers changing roles. The other methods have only the first bands."}, "lowest_free_path_found": {"search": "PET-MAD relaxed 14 paths, towards 3 reversed states. The one that was kept, by its r²SCAN+rVV10 top, began as the route by the tetragonal structure, taken as a moving front. It has 2 high summits in PET-MAD, of which r²SCAN+rVV10 refined 2. No path began from the second, lower band with the layers changing roles, which might have led to a lower one.", "barrier_meV_per_formula_unit": {"r²SCAN+rVV10": 49.7, "r²SCAN": 49.4, "PBEsol": 45.5, "LDA": 41.5, "HSE06": 47.3}, "note": "Its rows of oxygen are in step at its top, as at a saddle of uniform reversal, though a single atom can lead the motion there.", "r²SCAN+rVV10": {"barrier_eV_per_cell": 1.59, "rows_of_oxygen_at_the_top": {"under a fifth of the way": 0, "on their way": 8, "over four fifths of the way": 0}}, "top": {"r²SCAN+rVV10": {"a_b_c_A": [5.235, 5.09, 5.103], "volume_per_cation_site_A3": 34.0, "by_element": {"Ce": {"coordination": 7.4, "bond_A": 2.289, "bader_charge_e": 2.42}, "Hf": {"coordination": 6.4, "bond_A": 2.127, "bader_charge_e": 2.73}, "Zr": {"coordination": 6.4, "bond_A": 2.143, "bader_charge_e": 2.69}, "O": {"coordination": 3.2, "bond_A": 2.143, "bader_charge_e": -1.35}}, "mean_anion_shifts_from_fluorite_A": {"tetragonal_along_a": 0.29, "polar_along_c": -0.107, "antipolar_along_c": -0.077}}, "gap_eV": {"r²SCAN+rVV10": 2.56, "HSE06": 4.11}}}, "changes": {"from": "Hf0.5Zr0.5O2, stress-free", "the barrier to uniform reversal by the tetragonal structure, in meV per formula unit": {"r²SCAN+rVV10": -11.0, "r²SCAN": -10.2, "PBEsol": -11.9, "LDA": -13.1, "HSE06": -10.5, "methods_agree_on_the_sign": "yes"}, "the barrier to uniform reversal with the layers changing roles, in meV per formula unit": {"r²SCAN+rVV10": -7.4, "r²SCAN": -7.4, "PBEsol": -7.4, "HSE06": -7.3, "methods_agree_on_the_sign": "yes among these, but there is no value in LDA"}, "the barrier to uniform reversal across the cation planes, in meV per formula unit": {"r²SCAN+rVV10": -2.6, "r²SCAN": -3.2, "PBEsol": -3.1, "LDA": -2.9, "HSE06": -3.8, "methods_agree_on_the_sign": "yes"}, "the barrier on the lowest free path found, in meV per formula unit": {"methods_agree_on_the_sign": "yes", "note": "The two paths lead to different reversed states, by different routes, which the methods can rank differently. The two paths differ in kind, as only one has its rows in step at its top."}, "the polarisation that reverses by the tetragonal structure, in μC/cm²": {"r²SCAN+rVV10": -2.2, "r²SCAN": -2.5, "PBEsol": -2.7, "LDA": -2.9, "methods_agree_on_the_sign": "yes"}, "the polarisation that reverses across the cation planes, in μC/cm²": {"r²SCAN+rVV10": 1.1, "r²SCAN": 1.4, "PBEsol": 1.6, "LDA": 1.8, "methods_agree_on_the_sign": "yes"}}, "r²SCAN+rVV10_structure_at_the_top_by_the_tetragonal_structure": {"cell_A": [[10.472, 0.0, 0.0], [0.0, 10.182, 0.0], [0.0, 0.0, 10.201]], "fractional_positions": {"Ce": "0.9965 0.0022 0.0208; 0.2536 0.5015 0.2721", "Hf": "0.9924 0.0044 0.5259; 0.0029 0.2531 0.7728; 0.9934 0.5014 0.5259; 0.0048 0.7490 0.2767; 0.2456 0.2464 0.5276; 0.2417 0.7480 0.5281; 0.5081 0.2461 0.2759; 0.5089 0.2479 0.7760; 0.4970 0.5016 0.0243; 0.4933 0.5052 0.5290; 0.5076 0.7460 0.2791; 0.7524 0.0031 0.7749; 0.7429 0.2476 0.0293; 0.7441 0.2477 0.5268; 0.7401 0.7471 0.0260", "Zr": "0.0063 0.2483 0.2769; 0.9940 0.5062 0.0245; 0.0033 0.7464 0.7720; 0.2545 0.0012 0.2751; 0.2559 0.0063 0.7738; 0.2480 0.2494 0.0210; 0.2547 0.5030 0.7745; 0.2475 0.7527 0.0217; 0.4958 0.0010 0.0267; 0.4925 0.0036 0.5249; 0.5039 0.7493 0.7762; 0.7555 0.0028 0.2778; 0.7559 0.5012 0.2748; 0.7542 0.5022 0.7761; 0.7446 0.7468 0.5251", "O": "0.1506 0.1279 0.1479; 0.0999 0.1122 0.3930; 0.1468 0.1158 0.6408; 0.1103 0.1292 0.8874; 0.0942 0.3712 0.1382; 0.1524 0.3581 0.3931; 0.0913 0.3660 0.6366; 0.1584 0.3709 0.8876; 0.1411 0.6277 0.1393; 0.0989 0.6213 0.4005; 0.1456 0.6173 0.6451; 0.1012 0.6220 0.8928; 0.0997 0.8688 0.1467; 0.1632 0.8612 0.3860; 0.0878 0.8633 0.6320; 0.1531 0.8711 0.8857; 0.4003 0.1310 0.1502; 0.3510 0.1338 0.3998; 0.3970 0.1338 0.6503; 0.3564 0.1313 0.8982; 0.3521 0.3831 0.1234; 0.4150 0.3840 0.3852; 0.3395 0.3890 0.6282; 0.4120 0.3874 0.8772; 0.4009 0.6351 0.1454; 0.3605 0.6412 0.4051; 0.3958 0.6316 0.6515; 0.3518 0.6294 0.8998; 0.3411 0.8903 0.1284; 0.4136 0.8928 0.3757; 0.3388 0.8875 0.6306; 0.4033 0.8839 0.8831; 0.6463 0.1156 0.1462; 0.6027 0.1152 0.3961; 0.6467 0.1201 0.6468; 0.6036 0.1190 0.8961; 0.5939 0.3626 0.1342; 0.6638 0.3571 0.3805; 0.5914 0.3652 0.6339; 0.6594 0.3649 0.8861; 0.6469 0.6155 0.1447; 0.6036 0.6120 0.3954; 0.6453 0.6181 0.6457; 0.6017 0.6196 0.8963; 0.5893 0.8600 0.1334; 0.6598 0.8590 0.3814; 0.5888 0.8659 0.6348; 0.6543 0.8678 0.8866; 0.8887 0.1389 0.1531; 0.8518 0.1305 0.4030; 0.8979 0.1335 0.6490; 0.8498 0.1369 0.8943; 0.8418 0.3895 0.1274; 0.9099 0.3883 0.3815; 0.8414 0.3862 0.6310; 0.9106 0.3906 0.8782; 0.8965 0.6336 0.1500; 0.8526 0.6314 0.3988; 0.8955 0.6308 0.6477; 0.8495 0.6316 0.9003; 0.8385 0.8817 0.1348; 0.9114 0.8881 0.3806; 0.8358 0.8922 0.6254; 0.8978 0.8830 0.8711"}}, "notes_on_the_results": {"doubts": ["In LDA the band with the layers changing roles settled on another way than in r²SCAN+rVV10, so its top (42.8 meV per formula unit) isn't counted as this route's barrier."]}, "run_times": ["tighter r²SCAN+rVV10 relaxations of the phases in our DFT code, 15 runs (96 atoms): 52 to 763 s each on 8 vCPUs (AMD EPYC, Intel Xeon).", "one route's r²SCAN+rVV10 relaxations and elastic bands in our DFT code, with starts and steps from PET-MAD, 3 runs (96 atoms): 858 to 1,063 s each on 4 vCPUs (AMD EPYC).", "a search for paths with PET-MAD, and its r²SCAN+rVV10 saddles in our DFT code (96 atoms): 978 s on 8 vCPUs (AMD EPYC).", "a search for paths with PET-MAD, and its r²SCAN+rVV10 saddles in our DFT code (96 atoms): 1,227 s on 16 vCPUs (AMD EPYC).", "r²SCAN+rVV10 single points in our DFT code, with a search for lower electronic states and Bader charges (96 atoms): 1,200 s on 8 vCPUs (AMD EPYC).", "the phases, bands and saddle relaxed again in r²SCAN, in our DFT code, with steps from PET-MAD (96 atoms): 3,078 s on 4 vCPUs (AMD EPYC).", "tighter r²SCAN relaxations of the phases in our DFT code (96 atoms): 309 s on 8 vCPUs (Intel Xeon).", "r²SCAN single points in our DFT code, with a search for lower electronic states (96 atoms): 632 s on 8 vCPUs (AMD EPYC).", "the phases, bands and saddle relaxed again in PBEsol, in our DFT code, with steps from PET-MAD (96 atoms): 1,435 s on 4 vCPUs (AMD EPYC).", "tighter PBEsol relaxations of the phases in our DFT code (96 atoms): 224 s on 8 vCPUs (AMD EPYC).", "PBEsol single points in our DFT code, with a search for lower electronic states (96 atoms): 372 s on 8 vCPUs (AMD EPYC).", "the phases, bands and saddle relaxed again in LDA, in our DFT code, with steps from PET-MAD (96 atoms): 3,492 s on 4 vCPUs (AMD EPYC).", "tighter LDA relaxations of the phases in our DFT code (96 atoms): 167 s on 8 vCPUs (Intel Xeon).", "LDA single points in our DFT code, with a search for lower electronic states (96 atoms): 328 s on 8 vCPUs (AMD EPYC).", "HSE06 single points in our DFT code, with a search for lower electronic states, 2 runs (96 atoms): 111 to 117 s each on one H100.", "r²SCAN+rVV10 single points in our DFT code, with a search for lower electronic states and Berry phases (96 atoms): 1,760 s on 8 vCPUs (AMD EPYC).", "r²SCAN single points in our DFT code, with a search for lower electronic states and Berry phases (96 atoms): 954 s on 16 vCPUs (AMD EPYC).", "PBEsol single points in our DFT code, with a search for lower electronic states and Berry phases (96 atoms): 1,213 s on 8 vCPUs (AMD EPYC).", "LDA single points in our DFT code, with a search for lower electronic states and Berry phases (96 atoms): 624 s on 16 vCPUs (AMD EPYC).", "r²SCAN+rVV10 single points in our DFT code, with a search for lower electronic states, 2 runs (96 atoms): 240 to 249 s each on 8 vCPUs (AMD EPYC).", "one route's r²SCAN+rVV10 relaxations and elastic bands in our DFT code, with starts and steps from PET-MAD (96 atoms): 1,039 s on 8 vCPUs (Intel Xeon).", "r²SCAN+rVV10 single points in our DFT code, with a search for lower electronic states (96 atoms): 115 s on 16 vCPUs (AMD EPYC)."]}